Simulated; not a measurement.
{"formula": "LiPdCrO4", "space_group": "Imma", "property": "relaxed structure and formation energy", "method": {"name": "r²SCAN+U (U = 1 eV on Cr)", "program": "dft", "known_error": "On oxides and halides with a U in our tests, it missed measured formation enthalpies by 0.03 eV per atom and volumes by 1% on average. Its competing phases and elements may have used any of our builds. Put on one zero, their energies agreed within 0.13 meV per atom in nine of ten, but about one magnetic run in fifty ended in another state."}, "notes": ["A learned potential took the relaxation's first steps, and DFT finished it. No distortion of lower symmetry was looked for, except any that an order of spins or orbitals brings, so the crystal may be unstable against one.", "The hull is built from a list of measured and predicted phases of these elements, in the same method. Most of those were relaxed by a learned potential and then loosely by DFT, which in a few left the potential's cell as it was.", "The energies of the metals with a U, and of O₂, F₂ and Cl₂, each have a shift that is fitted to measured formation enthalpies.", "A label such as O1 counts that element's sites, in the structure's order.", "The formation energy is relative to bcc Li, fcc Pd (ferromagnetic in r²SCAN, unlike the real metal; the moments lower that metal by about 10 meV per Pd atom), Cr's fitted energy and O₂'s fitted energy.", "Our list of phases has no other structure of this formula, so none was compared.", "Its gap is called direct or indirect in the zone of the magnetic cell, which is twice as large as the crystal's primitive cell and folds its bands.", "In our tests on oxides, the gap in r²SCAN with a U missed measured ones by 0.5 eV on average, and was about as often too wide as too narrow.", "r²SCAN+U can choose the wrong magnetic order, or give one to a crystal that really has none."], "structure": {"cell": {"a": 5.843, "b": 6.01, "c": 8.393}, "sites": [["Li", "4e", 0, 0.25, 0.6373], ["Pd", "4a", 0, 0, 0], ["Cr", "4c", 0.25, 0.25, 0.25], ["O", "8h", 0, 0.0271, 0.2391], ["O", "8i", 0.229, 0.25, 0.0131]], "relaxed_in": "r²SCAN+U (U = 1 eV on Cr)", "before_relaxation": {"source": "a calculated one from the Alexandria database", "space_group": "Imma", "cell": {"a": 5.98, "b": 6.096, "c": 8.535}, "sites": [["Li", "4e", 0, 0.25, 0.6388], ["Pd", "4a", 0, 0, 0], ["Cr", "4c", 0.25, 0.25, 0.25], ["O", "8h", 0, 0.0281, 0.2391], ["O", "8i", 0.2274, 0.25, 0.0116]]}}, "values": {"formation_energy_eV_per_atom": -1.68, "energy_above_hull_meV_per_atom": 0, "band_gap_eV": 1.03, "gap_is_direct": false, "least_direct_gap_eV": 1.05, "density_g_per_cm3": 5.17, "volume_Å3_per_atom": 10.53, "magnetic_order": "antiferromagnetic", "kind_of_order_is_decided_in_this_method": true, "net_moment_μB_per_formula_unit": 0.0, "dimensions_of_bonding": 3, "is_polar": false, "nearest_neighbours_Å": {"Li–O": 1.96, "Cr–O": 1.98, "Pd–O": 2.01}, "neighbours": {"Li": "4 O (2 at 1.96 and 2 at 2.03 Å) [LiO₄ tetrahedron, angles 103 to 116°]", "Pd": "6 O at 2.01 Å [PdO₆ octahedron, angles 83 to 97°]", "Cr": "6 O (4 at 1.98 and 2 at 1.99 Å) [CrO₆ octahedron, angles 85 to 95°]", "O1": "1 Li at 1.96 Å, 2 Cr at 1.98 Å and 1 Pd at 2.01 Å", "O2": "1 Cr at 1.99 Å, 2 Pd at 2.01 Å and 1 Li at 2.03 Å"}, "shortest_distances_of_other_pairs_Å": {"Cr–Cr": 2.92, "Pd–Cr": 2.97, "Pd–Pd": 3.01, "Li–Pd": 3.39, "Li–Cr": 3.47, "Li–Li": 3.48}, "lowest_mixture_of_other_formulas": [{"formula": "Li2CrO4", "space_group": "R-3", "share_of_atoms": 0.5, "formation_energy_eV_per_atom": -2.08, "structure_is_from": "the Materials Project"}, {"formula": "PdO", "space_group": "P4_2/mmc", "share_of_atoms": 0.286, "formation_energy_eV_per_atom": -0.66, "structure_is_from": "the Materials Project"}, {"formula": "CrO2", "space_group": "P4_2/mnm", "share_of_atoms": 0.214, "formation_energy_eV_per_atom": -2.077, "structure_is_from": "the Materials Project"}], "energy_above_that_mixture_meV_per_atom": -6}, "notes_on_the_results": {"notes": ["Through its 4 O, Li shares corners with 6 Pd and 6 Cr. Through its 6 O, Pd shares edges with 2 Pd and 4 Cr, and corners with 6 Li. Through its 6 O, Cr shares edges with 4 Pd and 2 Cr, and corners with 6 Li.", "The relaxed crystal is itself among the listed phases, one from Alexandria.", "Occupations of the d shells' natural orbitals, out of 1 for each spin, with U = 1 eV on Cr: Cr, majority 0.98, 0.96 × 2, 0.33, 0.30 and minority 0.25, 0.24, 0.10, 0.09, 0.08."]}, "run_times": {"relaxation_and_ground_state": ["The learned potential PET-OMat, first guess at the structure, which DFT may not use (14 atoms): 8 s on 4 vCPUs (AMD EPYC).", "r²SCAN+U single point, 5 runs (14 atoms): from 11 s (5×5×5 k-mesh, light settings) to 23 s (5×5×5 k-mesh, spin-polarised, light settings) on 4 vCPUs (Intel Xeon), summing to 88 s.", "r²SCAN+U single point, 10 runs (spin-polarised): from 13 s to 30 s (both of those: 28 atoms, 64 k-points, light settings) on 16 vCPUs (Intel Xeon), summing to 3.0 min.", "r²SCAN+U relaxation, 2 runs (spin-polarised): 14 s (14 atoms, 5×5×5 k-mesh, 6 steps) and 19 s (28 atoms, 36 k-points, 5 steps) on 16 vCPUs (Intel Xeon).", "r²SCAN+U single point with band energies, 6 runs (28 atoms, 150 k-points, spin-polarised): from 21 s (bands at 36 k-points) to 42 s (bands at 72 k-points) on 16 vCPUs (Intel Xeon), summing to 3.0 min.", "Together these used 1.9 vCPU-hours."]}}